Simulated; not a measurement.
{"film": "amorphous In–Ga–Zn oxide (In:Ga:Zn = 2:3:1)", "defect": "two H in an oxygen vacancy", "method": "Plane-wave PAW DFT in VASP 6.6.1, with the potentials In_d, Ga_d_GW, Zn, O and H, at 450 eV, in a periodic amorphous cell of about 72 metal atoms, made self-consistent at the one k-point (¼, ¼, ¼). Each run begins with a rough one in PBEsol, which in a charged cell gives a BRMIX warning, as it starts from neutral atoms. Every run is a single point at a structure that r²SCAN relaxed in our DFT code, in a cell that a learned potential had quenched. A defect's structure is a minimum from a search about one site. It needn't be the lowest there, nor its charge the stable one. The cell has one defect for about 100 O, and a uniform background cancels any charge. Its O are matched to the perfect film's by the least movement, which also names any vacant site, and a distance from the defect is from the nearest of that site and its H. r²SCAN and LAK are meta-GGAs, and HSE06 is a screened hybrid. A quadrupole coupling, as NMR sees it, is C_Q = eQV_zz/h, where V_zz is the largest principal value in size of the electric field gradient at the nucleus, with the atoms at rest and no spin. η is that tensor's asymmetry, from 0 to 1, and near 1 the sign of C_Q means little. Q is 2.85783 for ²H, −25.58 for ¹⁷O, 772 for ¹¹⁵In, 107 for ⁷¹Ga and 122 for ⁶⁷Zn, in mb (Pyykkö, Mol. Phys. 116, 1328, 2018), the last good to 8%. The cores are frozen, so their polarisation is left out. The atoms described are any H, any hydroxyl's O, the nearest metal to any H on metal and, where electrons are trapped, the nearby metal or pair of metals whose spheres gain most s electrons in r²SCAN. Beside an H, those must also match the metals that hold the electrons in our DFT code. If that leaves no O or no metal, the most changed one is added, which is that within 4 Å whose 1s level the defect moves most, up or down. In, Ga and Zn count as bonded to O within 2.65, 2.35 and 2.5 Å, and to H within 2.45, 2.2 and 2.25, and H to O within 1.3.", "film's_making": "The film is modelled by 8 cubic, periodic and stoichiometric cells of 174 atoms, with no surface and no hydrogen of their own. A learned potential cooled each from a melt, at 10 K/ps from 1,900 to 700 K, at no pressure. r²SCAN relaxed the cells to zero pressure, though a cube keeps a shear stress of about 1 GPa, and aged them: it put a vacancy (neutral, and +2) or a proton at each O, or a hydride beside each metal atom, relaxed, undid that and relaxed again, and kept any form that was over 0.04 eV lower with no O–O or metal–metal bond. A wider search can still find lower ones. A sputtered or ALD film isn't made so, and its structure may differ.", "known_errors": "Against PySCF's r²SCAN with all electrons in 11 small molecules, the gradients at In, Ga and Zn were on average 10 to 12% too small with the usual potentials, and 2 to 4% with semicore ones, which free the next s and p shells. With either they were about 4% too small at O, and 3% too large at H. In four cells of amorphous InGaZnO₄, semicore potentials raised In's by 10%, Ga's by 9% and Zn's by 4%. No value here is corrected for that. In five defects' cells with the usual potentials, a cutoff of 600 eV or four k-points moved an element's in r²SCAN by under 1% on average. No larger cell was tried, and no second code has repeated a film.", "lab_check": "Against seven measured couplings of Zn, Ga and O in crystalline oxides and hydroxides, r²SCAN's median miss was 20%, which misses our bar of 15%, LAK's 20% and HSE06's 18%. r²SCAN's were 20 to 26% too small at three Ga, 43% at the one Zn, and up to 17% too large at three O. With semicore potentials, which we tried afterwards, its median miss was 18%. We found none at In or H, or in a film.", "series": "Quadrupole couplings: pairs of H in oxygen vacancies in amorphous In–Ga–Zn oxide (In:Ga:Zn = 2:3:1)", "cell": {"name": "cell 1, site 82", "atoms_with_no_defect": "In24 Ga36 Zn12 O102", "side_Å": 13.03, "film's_density_g/cm³": 5.81}, "charge": "+2", "hydrogen_is": "one H on metal and a hydroxyl", "metals_about_the_vacant_site_in_the_perfect_film": "In2GaZn", "atoms_within_4_Å_of_the_defect_or_described_below,_by_their_numbers_in_this_cell,_xyz_in_Å": "the vacant site: 0.22 0.07 -0.52; H 173: 0.00 0.00 0.00; H 174: 2.43 2.42 -1.92; O 89: 1.56 2.85 -1.81; Ga 30: 1.28 0.42 0.85; In 14: -1.79 -0.65 -0.26; O 86: 4.11 1.81 -2.81; O 101: 2.30 0.16 -0.70; O 108: -1.21 -0.06 -2.25; Zn 63: 1.87 -1.57 -1.36; In 23: -0.02 1.59 -2.49; O 123: -1.69 -0.05 1.85; In 20: 2.02 5.11 -1.94; O 90: 1.46 -0.82 2.24; O 96: -1.08 2.53 -0.82; In 12: 4.35 0.51 -1.09; O 95: 4.62 2.39 -0.11; O 102: -0.97 -2.57 -0.78; O 88: 1.26 2.14 1.42; In 10: 2.99 1.27 -4.50; O 139: 3.74 4.82 -3.04; Ga 28: 4.95 3.44 -3.21; O 112: 2.33 3.29 -4.84; In 1: 0.42 3.58 0.15; O 136: 1.01 0.75 -4.17; O 124: 2.37 4.72 0.26; Ga 45: 3.84 3.75 0.85; In 0: -0.57 -1.22 3.25; O 83: 1.08 -2.47 -2.81; O 167: -3.53 0.52 -0.41; O 132: 0.03 5.11 -1.37; O 150: -0.59 -3.02 2.09; O 105: 2.28 -3.09 -0.20; Ga 52: -1.76 -3.42 0.70; O 141: -3.18 -2.21 0.83", "nuclei": [{"nucleus": "²H of atom 173", "is": "an H on metal", "neighbours_(and_how_many_O_each_metal_has)": "Ga at 1.60 Å (3 O), In at 1.92 Å (5 O); nearest O at 2.41 and 2.51 Å", "C_Q_MHz": {"r²SCAN": 0.102, "LAK": 0.106, "HSE06": 0.104}, "η": {"r²SCAN": 0.08, "LAK": 0.08, "HSE06": 0.07}}, {"nucleus": "²H of atom 174", "is": "a hydroxyl's H", "neighbours_(and_how_many_O_each_metal_has)": "nearest O at 0.977 and 2.00 Å; its O has In at 2.14 Å (5 O), In at 2.31 Å (6 O), In at 2.38 Å (6 O)", "C_Q_MHz": {"r²SCAN": 0.259, "LAK": 0.258, "HSE06": 0.26}, "η": {"r²SCAN": 0.07, "LAK": 0.07, "HSE06": 0.07}}, {"nucleus": "¹⁷O of atom 89", "is": "a hydroxyl's O", "neighbours_(and_how_many_O_each_metal_has)": "In at 2.14 Å (5 O), In at 2.31 Å (6 O), In at 2.38 Å (6 O); H at 0.977 Å", "from_the_defect_Å": 0.98, "in_the_perfect_film": "In at 2.08 Å (6 O), In at 2.16 Å (6 O), In at 2.18 Å (6 O)", "moved_from_there_Å": 0.15, "in_the_perfect_film_in_r²SCAN": {"C_Q_MHz": -4.41, "η": 0.76}, "C_Q_MHz": {"r²SCAN": -5.57, "LAK": -5.8, "HSE06": 5.67}, "η": {"r²SCAN": 0.98, "LAK": 0.87, "HSE06": 0.97}}, {"nucleus": "⁷¹Ga of atom 30", "is": "the nearest metal to an H on metal", "neighbours": "O at 1.81, 1.87 and 1.87 Å; H at 1.60 Å; nearest metal Zn at 3.04 Å", "from_the_defect_Å": 1.6, "in_the_perfect_film": "O at 1.80, 1.84, 1.86 and 1.90 Å; nearest metal Zn at 2.79 Å", "moved_from_there_Å": 0.18, "in_the_perfect_film_in_r²SCAN": {"C_Q_MHz": -19.4, "η": 0.55}, "C_Q_MHz": {"r²SCAN": 14.2, "LAK": 14.2, "HSE06": 14.9}, "η": {"r²SCAN": 0.8, "LAK": 0.81, "HSE06": 0.78}}], "other_atoms_within_4_Å": {"columns": "the atom (and its neighbours), its distance from the defect in Å, C_Q in MHz in the perfect film in r²SCAN, the same here in r²SCAN, LAK and HSE06, and η here in r²SCAN", "rows": ["In 14 (5 O and 1 H, was 6 O) 1.92 -183 171 168 181 0.99", "O 86 (In2Ga) 2.00 6.13 5.08 4.67 5.34 0.42", "O 101 (InGaZn) 2.08 5.23 4.37 4.11 4.53 0.28", "O 108 (In2Ga) 2.25 4.12 5.43 5.04 5.69 0.15", "Zn 63 (3 O, was 4 O) 2.47 30.3 48.6 49.2 49.1 0.44", "In 23 (5 O, was 6 O) 2.50 -273 212 211 225 0.43", "O 123 (In3Zn) 2.51 2.54 2.97 2.74 3.14 0.69", "In 20 (6 O) 2.72 330 282 280 296 0.90", "O 90 (InGa2) 2.80 5.04 4.91 4.57 5.17 0.40", "O 96 (In4) 2.81 -2.35 3.16 2.91 3.34 0.64", "In 12 (5 O) 2.83 260 288 284 303 0.54", "O 95 (InGa2) 2.84 5.38 5.62 5.27 5.84 0.35", "O 102 (InGa2) 2.86 4.21 4.48 4.14 4.72 0.54", "O 88 (InGaZn) 2.86 5.14 5.16 4.79 5.40 0.64", "In 10 (5 O) 2.88 -127 -76 -74 -80 0.97", "O 139 (In2Ga2) 2.96 3.89 3.97 3.81 4.05 0.71", "Ga 28 (4 O) 3.01 11.5 10.8 10.9 11.1 0.98", "O 112 (In2Ga) 3.05 6.01 6.23 5.83 6.48 0.28", "In 1 (6 O) 3.11 96 208 206 219 0.14", "O 136 (In2Ga) 3.14 5.31 5.32 4.95 5.55 0.34", "O 124 (In3Ga) 3.17 2.68 2.30 2.17 2.40 0.90", "Ga 45 (4 O) 3.37 13.1 12.1 12.1 12.6 0.20", "In 0 (6 O, was 5 O) 3.51 323 373 370 391 0.28", "O 83 (InGaZn) 3.53 5.26 5.24 4.91 5.43 0.70", "O 167 (In2Ga) 3.59 5.65 5.89 5.50 6.12 0.34", "O 132 (In3Zn) 3.65 -1.77 -2.22 -2.08 -2.38 0.08", "O 150 (In2GaZn) 3.72 3.25 3.13 2.92 3.32 0.26", "O 105 (In2Zn2) 3.77 -1.96 -1.43 -1.32 -1.54 0.49", "Ga 52 (4 O) 3.91 -18.6 -20.2 -20.1 -21.3 0.26", "O 141 (InGa2Zn) 3.96 3.12 3.08 2.88 3.27 0.84"]}, "run_times": ["r²SCAN ground state, with core levels and field gradients, in VASP, 2 runs (174 to 175 atoms): 530 to 813 s each on 16 vCPUs (AMD EPYC).", "LAK ground state, with core levels and field gradients, in VASP (175 atoms): 826 s on 16 vCPUs (Intel Xeon).", "HSE06 ground state, with core levels and field gradients, in VASP (175 atoms): 2,930 s on 16 vCPUs (AMD EPYC)."]}